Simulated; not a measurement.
{"formula": "Mn23C6", "space_group": "Fm-3m", "property": "vacancy", "of": {"defect": "Mn vacancy", "site": ["Mn", "4a", 0, 0, 0], "charge": 0}, "method": {"name": "r²SCAN supercell, relaxed in a fixed cell", "program": "dft", "known_error": "In 25 pure metals the vacancy's energy was 0.3 eV from the measured one on average and up to 1.1 eV off; no alloy or metallic compound was checked, and of magnetic compounds only two oxides, whose O vacancies were 0.3 and 0.9 eV too high."}, "notes": ["It is in a ferrimagnetic supercell of 116 atoms that repeats every 10.6 Å.", "In the compound the chemical potential of Mn is at most its element's, and wherever it is lower, the vacancy costs less by as much.", "An element's sites are numbered in the order in which the structure lists them.", "The remaining notes are on the crystal's structure and ground state.", "A non-collinear magnetic order, of which none was calculated, may be lower.", "r²SCAN can give a metal moments that are too large, or that the real one lacks, and can choose the wrong order.", "r²SCAN's large moments on Mn made several metals' volumes over 5% too large in our tests."], "caution": "The crystal's structure or ground state is in some doubt; see the notes after the results.", "structure": {"cell": {"a": 10.651}, "sites": [["Mn", "4a", 0, 0, 0], ["Mn", "8c", 0.25, 0.25, 0.25], ["Mn", "32f", 0.384, 0.384, 0.384], ["Mn", "48h", 0, 0.1687, 0.1687], ["C", "24e", 0.2832, 0, 0]], "relaxed_in": "r²SCAN", "starting_structure": "a measured one from the Crystallography Open Database"}, "values": {"formation_energy_with_its_atom_put_in_its_element_eV": 0.13, "the_same_with_no_atom_moved_eV": 0.36, "element_as": "antiferromagnetic δ-Mn (space group Im-3m, lower in r²SCAN than its usual form)", "change_of_net_moment_muB": 6.0}, "ground_state": {"method": "r²SCAN", "program": "dft", "energy_above_hull_meV_per_atom": 94, "magnetic_order": "ferrimagnetic", "kind_of_order_is_decided_in_this_method": false}, "notes_on_the_results": {"notes": ["Of the sites that DFT relaxed, the cheapest is Mn1.", "Relaxing moves the nearest atoms: 12 Mn by 0.04 Å inwards on average.", "A learned potential (PET-OMat) gave DFT its first guess, and found no other low minimum by pushing the atoms around this vacancy. Further sites were relaxed only with that potential, which puts Mn3, Mn4, another Mn4 and 2 more higher, though it can misrank them.", "The remaining notes are on the crystal's structure and ground state.", "The magnetic order is undecided, since the lowest states are too close to rank with confidence.", "In its magnetic order, a distortion strains the crystal by up to 0.4% and shifts atoms by up to 0.10 Å, which is averaged out in the structure that is given."]}, "run_times": {"this_property": ["Choice of a supercell: 2 s on 16 vCPUs (AMD EPYC).", "The learned potential PET-OMat, relaxations of a supercell with a vacancy (115 atoms, 6 defect positions): 91 s on 16 vCPUs (AMD EPYC).", "r²SCAN relaxation in a fixed cell, 2 runs (3×3×3 k-mesh, spin-polarised): 3.9 min (115 atoms, 6 steps) and 3.9 min (116 atoms, 7 steps) on 16 vCPUs (AMD EPYC).", "r²SCAN single point, 4 runs (spin-polarised): from 27 s (29 atoms, 108 k-points) to 7.0 min (115 atoms, 128 k-points) on 16 vCPUs (AMD EPYC), summing to 12 min.", "Together these used 5.5 vCPU-hours.", "Its runs, timed or not, include those on the perfect crystal, but not any shared ones behind its element's energy."]}}